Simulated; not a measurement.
{"formula": "Ag3VTe4", "space_group": "P-43m", "property": "piezoelectric response", "method": {"name": "r²SCAN+rVV10, from the Berry phases and stresses of strained cells, the Born charges and the vibrations at Γ, at 0 K, with the response to a field in r²SCAN", "program": "dft", "known_error": "In our tests of r²SCAN on three crystals like wurtzite, d₃₃ was 2 to 20% from the measured one, and a soft crystal's coefficients, or those whose electrons' and atoms' parts largely cancel, can be much further off."}, "notes": ["The coefficients are the independent ones of one domain, in Voigt's notation, with x along a and y in the plane of a and b. e is for a held strain, and d for a free crystal. Both change sign in the inverted crystal.", "The values leave out spin–orbit coupling.", "The remaining notes are on the crystal's structure and ground state.", "r²SCAN+rVV10 puts Cu's and Ag's filled d levels too high, so such a compound's gap is typically 0.6 to 1.1 eV too narrow, and can close."], "structure": {"cell": {"a": 6.316}, "sites": [["Ag", "3c", 0, 0.5, 0.5], ["V", "1b", 0.5, 0.5, 0.5], ["Te", "4e", 0.2602, 0.2602, 0.2602]], "relaxed_in": "r²SCAN+rVV10", "starting_structure": "a calculated one, made by putting other elements into a structure from the Materials Project or the Crystallography Open Database and relaxing it with the learned potential PET-OMat"}, "values": {"largest_longitudinal_e_C_per_m2": 0.2, "largest_longitudinal_d_pC_per_N": 16.6, "largest_shear_d_pC_per_N": 28.7, "size_of_hydrostatic_d_pC_per_N": 0.0, "largest_longitudinal_g_mV_m_per_N": 190, "largest_thickness_coupling_k2_percent": 1.7, "largest_shear_thickness_coupling_k2_percent": 5.8, "largest_clamped_film_e31f_C_per_m2": 0.27, "largest_harvesting_figure_GPa": 0.84, "e_C_per_m2": {"e14": -0.18}, "d_pC_per_N": {"d14": -28.7}, "elastic_constants_GPa": {"C11": 38.2, "C12": 13.8, "C44": 6.2}}, "ground_state": {"method": "r²SCAN+rVV10", "program": "dft", "energy_above_hull_meV_per_atom": 105, "magnetic_order": "none"}, "notes_on_the_results": {"notes": ["The longitudinal e is largest in size along [111], at −0.20 C/m². Of that, +0.17 comes from the electrons with the atoms held, and −0.37 from the atoms' shifts, to which the vibration at 73 cm⁻¹ (57% Te and 41% Ag, by kinetic energy) gives −0.30.", "A plate's most nearly longitudinal thickness vibration has a coupling k² of up to 1.7%, with the plate's normal along [111]. Along it, the static permittivity with the cell held is 9.3, and the stiffness against stretching is 30 GPa. A shear thickness vibration's k² is up to 5.8%, with the normal along [110]. Its motion is along (x, y, z) = (0.00, 0.00, 1.00), with an e of 0.18 C/m² in size and a stiffness at zero field of 6.2 GPa. The static permittivity along that normal is 9.3.", "In a film that its substrate holds in the plane, the transverse coefficient e₃₁,f, which is the charge on its faces for a stretch in the plane, is up to 0.27 C/m² in size, with the film's normal along (x, y, z) = (0.41, 0.41, 0.81). With that normal, e₃₁,f is +0.27 C/m² for a stretch along (x, y, z) = (0.71, −0.71, 0.00), against +0.10 for one across that. Of the +0.27, −0.23 comes from the electrons with the atoms held, and +0.50 from the atoms' shifts, to which the vibration at 73 cm⁻¹ (57% Te and 41% Ag, by kinetic energy) gives +0.39. The harvesting figure e₃₁,f²/ε is up to 0.84 GPa, with the normal along (x, y, z) = (0.42, 0.42, 0.81), where the film's relative permittivity is 9.5.", "In size, the largest longitudinal d is 16.6 pC/N, along [111]. The largest voltage coefficient g of a plate with electrodes on its faces, which is d over the free crystal's permittivity, both along its normal, is 190 mV m/N, along [111]. The largest shear coefficient of any cut is 28.7 pC/N in size, with the field along [001], and the shear in the plane normal to the field. The crystal isn't polar, so an equal pressure on all sides gives no polarisation."]}, "run_times": {"this_property": ["r²SCAN+rVV10 finite-difference Γ-point phonons with their ground state (8 atoms, 5×5×5 k-mesh): 24 s on 16 vCPUs (AMD EPYC).", "r²SCAN DFPT permittivity and Born charges with their ground state (8 atoms, 5×5×5 k-mesh, further k-points of its own for the field's response): 22 s on 16 vCPUs (AMD EPYC).", "r²SCAN+rVV10 single point with Berry-phase polarisation, 2 runs (8 atoms, 7×7×7 k-mesh): 20 to 46 s each on 4 vCPUs (AMD EPYC).", "r²SCAN+rVV10 single point with Berry-phase polarisation (8 atoms, 7×7×7 k-mesh): 17 s on 16 vCPUs (AMD EPYC).", "Together these used 21 vCPU-minutes."]}}